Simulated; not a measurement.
{"property": "hyperfine couplings of a paramagnetic defect, as ESR and ENDOR would see them", "host": "zinc-blende GaP", "formula": "GaP", "defect": "Re on a site of Ga", "symbol": "Re_Ga", "charge": 1, "spin_S": "1/2", "method": "HSE06 in the plane-wave PAW program VASP 6.6.1 (a patched build), in a supercell at a fixed spin. The starting structure and the spin came from an earlier search over sites, shapes and spins, in r²SCAN and HSE06 in our DFT code.", "no_result": "Its calculation didn't finish. So it has no couplings here, which says nothing of the real defect's.", "run_times": ["an HSE06 relaxation and hyperfine couplings in VASP, with no result as it passed its time limit: 60,004 s on 32 vCPUs (AMD EPYC)."]}